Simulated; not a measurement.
{"formula": "SrIn", "space_group": "Fdd2", "property": "Bader charges", "method": {"name": "r²SCAN, with Bader's analysis of the density", "program": "our DFT code", "known_error": "In our tests on over 100 crystals, our DFT code's and VASP's mean charges of an element differed by 0.01 e in the median, and by about 0.3 e at most, in perchlorates, where our DFT code's match a calculation with all the electrons."}, "notes": ["A Bader charge is not an oxidation state: in a salt it's usually smaller, and in an alloy it also counts how the atoms share the space.", "Our own script averages the atoms' charges, and gives any maximum of the density on a bond between two like atoms of a non-metal or metalloid to those atoms.", "Electrons between the atoms, as in an electride, count as an atom's unless the density has a maximum there."], "caution": "The crystal's structure or ground state is in some doubt; see the notes after the results.", "values": {"mean_charges_e": {"Sr": 1.28, "In": -1.28}, "mean_basin_volumes_Å3": {"Sr": 23.6, "In": 45.3}}, "structure": {"cell": {"a": 10.087, "b": 25.97, "c": 8.411}, "sites": [["Sr", "16b", 0.101, 0.0701, 0], ["Sr", "16b", 0.1047, 0.3266, 0.7647], ["In", "16b", 0.1193, 0.2129, 0.962], ["In", "16b", 0.1247, 0.4648, 0.8014]], "relaxed_in": "r²SCAN", "starting_structure": "a calculated one from the Materials Project"}, "ground_state": {"method": "r²SCAN", "program": "our DFT code", "energy_above_hull_meV_per_atom": 0, "magnetic_order": "none"}, "notes_on_the_results": {"notes": ["The remaining notes are on the crystal's structure and ground state.", "The ground state's bands, in r²SCAN, touch or overlap only slightly, and that functional can close a real gap."]}, "run_times": {"this_property": ["Our DFT code, r²SCAN single point with Bader charges (16 atoms, 189 k-points): 22 s on 16 vCPUs (AMD EPYC)."]}}